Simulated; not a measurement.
{"formula": "Rb2TaCl4F2", "space_group": "C2/m", "property": "altermagnetism and spin splitting", "method": {"name": "r²SCAN+rVV10", "program": "dft", "known_error": "Its classing of a given order agreed with a second analysis for all 137 antiferromagnets in our tests, so it is as sure as the calculated order and structure."}, "notes": ["In the calculated order, spins are opposed in half of the Ta–Ta pairs at 6.74 Å and in all at 7.12 Å. The real crystal's pattern can be another.", "The values leave out spin–orbit coupling.", "The remaining notes are on the crystal's structure and ground state.", "Without a U, the gap in r²SCAN+rVV10 of a compound with moments on an open d shell can be several times too narrow.", "The magnetic orders were compared without spin–orbit coupling, which is strong on Ta, and can change which is lowest.", "r²SCAN+rVV10 can choose the wrong magnetic order, or give one to a crystal that really has none."], "structure": {"cell": {"a": 8.958, "b": 10.061, "c": 6.73, "beta": 131.56}, "sites": [["Rb", "4g", 0, 0.2181, 0], ["Ta", "2c", 0, 0, 0.5], ["Cl", "4h", 0, 0.2432, 0.5], ["Cl", "4i", 0.2851, 0, 0.9775], ["F", "4i", 0.1674, 0, 0.4175]], "relaxed_in": "r²SCAN+rVV10", "starting_structure": "a calculated one, made by putting other elements into a structure from the Materials Project or the Crystallography Open Database and relaxing it with the learned potential PET-OMat"}, "values": {"is_altermagnet": false, "largest_spin_moment_within_a_sphere_μB": 0.33}, "ground_state": {"method": "r²SCAN+rVV10", "program": "dft", "energy_above_hull_meV_per_atom": 14, "magnetic_order": "antiferromagnetic"}, "notes_on_the_results": {"notes": ["It isn't an altermagnet, since a translation takes one spin's atoms to the other's, which makes the two spins' bands the same at every k-point. None of the orders that were searched is one."]}}